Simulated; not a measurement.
{"formula": "RbK4Np3O12", "space_group": "Im-3m", "property": "refractive index and optical absorption", "method": {"name": "r²SCAN by independent particles, moved to HSE06's gap, without excitons, local fields, phonons or spin–orbit coupling", "program": "dft", "known_error": "We have no test on magnets, and in our tests on 54 other crystals with direct gaps over 1.2 eV, it missed the refractive index measured below the gap by 3% on average."}, "notes": ["Spin–orbit coupling, which is left out, splits a partly filled f shell, and may change the gap and this spectrum markedly.", "The onsets share the error of HSE06's gap. We have no test on such magnets, and in our tests on four magnetic dioxides of actinides HSE06 missed the measured gap by 0.3 eV on average.", "The remaining notes are on the crystal's structure and ground state.", "A partly filled 5f shell has several states in r²SCAN, and a calculation can end in one that is up to 0.1 eV per atom above the lowest, with another gap and another ranking of the magnetic orders.", "The ground state's moments on neptunium are the spins alone, without the orbital moments that spin–orbit coupling brings. The real moments on neptunium, and their order, may be quite different, or they may vanish.", "r²SCAN puts the filled 5f levels of neptunium too high and the empty ones too low, so the real gap may be much wider than r²SCAN's, as it was by 1.5 to 2 eV in our tests of three dioxides.", "With spin–orbit coupling a gap in r²SCAN is usually too narrow, so it needn't be nearer the real one than the gap without.", "r²SCAN can choose the wrong magnetic order, or give one to a crystal that really has none."], "caution": "Some of these results are doubtful; see the notes after them.", "values": {"refractive_index_at_long_wavelengths": 1.92, "electronic_permittivity": 3.7, "refractive_index_at_589_nm": 1.98, "abbe_number": 22, "onset_of_direct_absorption_at_1_per_μm_eV": 3.97, "onset_above_band_gap_eV": 1.11, "onset_of_direct_absorption_at_10_per_μm_eV": 4.25, "direct_absorption_at_589_nm_per_μm": 0, "efficiency_of_an_ideal_solar_cell_0.5_μm_thick_by_direct_absorption_percent": 0.2}, "structure": {"cell": {"a": 8.771}, "sites": [["Rb", "2a", 0, 0, 0], ["K", "8c", 0.25, 0.25, 0.25], ["Np", "6b", 0, 0.5, 0.5], ["O", "12d", 0.25, 0, 0.5], ["O", "12e", 0.291, 0, 0]], "relaxed_in": "r²SCAN", "starting_structure": "a calculated one from the Alexandria database"}, "ground_state": {"method": "r²SCAN", "program": "dft", "energy_above_hull_meV_per_atom": 36, "magnetic_order": "antiferromagnetic"}, "notes_on_the_results": {"notes": ["Every transition is moved up by 2.30 eV, which makes the least direct gap 2.87 eV, as in HSE06. That is also its band gap, to within 0.02 eV.", "The transition across r²SCAN's least direct gap, at H, is forbidden or nearly so: its Kane energy 2|p|²/m is under 0.01 eV. No transition at that point up to 3.0 eV higher has a mean Kane energy of 1 eV.", "Direct absorption that is under 1 per μm, but can still matter in a thick piece, begins at the least direct gap of 2.87 eV.", "Some polarisation reaches 1 per μm at 3.96 eV, and at 4.18 eV all of them do, a spread of 0.22 eV.", "Up to 10 eV, the mean ε₂, smoothed by 0.1 eV, has peaks of 3.2 at 4.8 eV, 3.3 at 7.2 eV, 2.6 at 8.9 eV and 2.8 at 9.3 eV.", "Sunlight (AM1.5G) offers 2.7 mA/cm² above the band gap of 2.85 eV, of which a film 500 nm thick on a mirror, with no reflection at its front, absorbs 0.1. With only the radiative loss of a perfect absorber with that gap, a film's efficiency would be 0.2%. That is as uncertain as the absorption near the edge.", "The shift exceeds the gap that it corrects, so the strength of the absorption near the edge is uncertain. Where that absorption is strong, the index is uncertain too, even at long wavelengths. In a magnet one shift for all transitions is crude, and those within an ion's own shell, which colour many such crystals, are missing. Its magnetic order, with its orbitals, has less symmetry than the given structure, and so adds to any difference between polarisations. Domains, or warmth, would average that part out. With Np, spin–orbit coupling could lower the edge by anything from almost nothing to about 1.2 eV, and no value from this spectrum is corrected for that. If p, d or f levels of Np form a band edge, spin–orbit coupling mixes them, which can brighten a weak or forbidden transition, though not one that parity forbids, and can shrink the spread between polarisations. r²SCAN misplaces the f levels of Np, so the transitions from or to them are unreliable.", "The order of its spins splits polarisations that the given structure makes alike, so the spread of the onsets is unsure, and the birefringence may owe something to that order.", "The remaining notes are on the crystal's structure and ground state.", "A distortion to a lower symmetry shifts atoms by up to 0.07 Å, which is averaged out in the structure that is given."]}, "run_times": {"this_property": ["HSE06 single point with band energies, 2 runs (20 atoms, 3×3×3 k-mesh, bands at 5 k-points, spin-polarised): 3.2 min each on 16 vCPUs (AMD EPYC).", "PBEsol+U single point, 2 runs (20 atoms, 2×2×2 k-mesh, spin-polarised): 13 to 19 s each on 4 vCPUs (AMD EPYC).", "PBEsol+U search for the lowest filling of the orbitals (20 atoms, 2×2×2 k-mesh, spin-polarised, light settings): 52 s on 4 vCPUs (AMD EPYC).", "r²SCAN single point with independent-particle optics, 2 runs (20 atoms, 108 k-points, spin-polarised): 42 s (1 k-point for the optics, 63 empty bands) and 8.9 min (105 empty bands, k·p interpolation between the k-points) on 16 vCPUs.", "Together these used 4.4 vCPU-hours."]}}